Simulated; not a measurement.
{"formula": "Na3P", "space_group": "P6_3/mmc", "property": "elastic stiffness", "method": {"name": "r²SCAN, from the stresses under strains of about 1% with the atoms relaxed, at 0 K", "program": "dft", "known_error": "In our tests of r²SCAN on semiconductors and insulators without moments, the bulk modulus was typically 6% from the measured one (167 crystals), and the shear modulus 4%, mostly too high (57)."}, "notes": ["The constants are the independent ones, in Voigt's notation, with x along a and y in the plane of a and b.", "The first three moduli are a polycrystal's, as Hill's means of Reuss's and Voigt's bounds, and they give the sound speeds and the Debye temperature. The hydrostatic bulk modulus is a single crystal's, in the limit of zero pressure. The minimum conductivity is Cahill's estimate of what vibrations alone would carry in the same solid fully disordered, at high temperature, and isn't the crystal's.", "An elastically stable crystal can still have unstable vibrations."], "values": {"bulk_modulus_GPa": 27.3, "shear_modulus_GPa": 17.0, "young_modulus_GPa": 42.2, "poisson_ratio": 0.24, "elastically_stable": true, "elastic_constants_GPa": {"C11": 55.8, "C12": 21.0, "C13": 6.6, "C33": 65.6, "C44": 12.2}, "density_g_per_cm3": 1.8, "hydrostatic_bulk_modulus_GPa": 27.3, "bulk_modulus_bounds_GPa": [27.3, 27.3], "shear_modulus_bounds_GPa": [16.1, 17.9], "universal_anisotropy_index": 0.56, "bulk_over_shear_modulus": 1.61, "young_moduli_along_x_y_z_GPa": [47.6, 47.6, 64.5], "linear_compressibilities_along_x_y_z_per_TPa": [11.9, 11.9, 12.8], "longitudinal_sound_speed_km_per_s": 5.27, "transverse_sound_speed_km_per_s": 3.07, "mean_sound_speed_km_per_s": 3.41, "debye_temperature_K": 357, "minimum_lattice_thermal_conductivity_W_per_m_K": 0.78}, "measured": ["Measured: bulk modulus 26.5 GPa (hexagonal Na3As-type, powder, 300 K, XRD pressure-volume data).", "Measured: density 1.74 g/cm³ (Na3As type, 298 K).", "Measured: density 1.75 g/cm³ (X-ray density).", "Measured: density 1.74 g/cm³ (hexagonal, calculated density)."], "structure": {"cell": {"a": 4.928, "c": 8.775}, "sites": [["Na", "2b", 0, 0, 0.25], ["Na", "4f", "1/3", "2/3", 0.5804], ["P", "2c", "1/3", "2/3", 0.25]], "relaxed_in": "r²SCAN", "starting_structure": "a measured one from the Crystallography Open Database"}, "ground_state": {"method": "r²SCAN", "program": "dft", "energy_above_hull_meV_per_atom": 0, "magnetic_order": "none"}, "notes_on_the_results": {"notes": ["The remaining notes are on the crystal's structure and ground state.", "At its size, the gap in r²SCAN is typically 20 to 40% too narrow, by our tests, and can be under half the real one."]}, "run_times": {"this_property": ["r²SCAN relaxation in a fixed cell for the elastic constants, 5 runs (8 atoms, 405 k-points): from 6 s to 16 s (both of those: 3 steps) on 16 vCPUs (AMD EPYC), summing to 46 s."]}}